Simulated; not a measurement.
{"series": "Interstitial Li at the Lomer edge dislocation in diamond-cubic elements", "what_changes": "the host", "about": "These values are gathered from the members' own records, and the series may have further members that aren't given here. A pair of members is compared in the methods that have both. The methods disagree on it if two put it in opposite orders, each by more than any stated margin, and it's otherwise too close to tell if one is within that margin. Signs are counted likewise. A percentage is null where the mean size is within the margin. Agreement between methods doesn't show that they're right.", "quantities": [{"quantity": "the binding energy at the best place found, with the Fermi level at mid-gap unless a note says otherwise, in eV (positive for attraction)", "methods_and_checks": ["Plane-wave PAW DFT, on periodic arrays of dislocations 1 to 4 nm apart. r²SCAN relaxed the structures, and the other methods are single points. This kind of calculation missed its small check against measurements. In Si, r²SCAN binds neutral O 44% and neutral B 90% more strongly than measured, and neutral Au 53% more weakly, though measurements average over sites. A weaker check of sites, mostly against images of nitride alloys, passed with 9 of 10: in eight cases in GaN, AlN and diamond (four from one experiment) r²SCAN puts the solute on the observed side of the core, as its size alone would, and in GaN it picks the dislocation that gathers more Al, but not the one that gathers more Mg. Binding energies in other hosts, and the charge levels, are unchecked."], "members": [{"member": "diamond", "note": "Its charge is 0 at the core and +1 in the perfect crystal. Its record lists doubts.", "r²SCAN": 3.68, "HSE06": 3.47, "dielectric-dependent r²SCAN hybrid": 3.67}, {"member": "Si", "note": "Its charge is +1 at the core and +1 in the perfect crystal. Its record lists doubts.", "r²SCAN": 0.41, "HSE06": 0.37, "dielectric-dependent r²SCAN hybrid": 0.41}, {"member": "Ge", "note": "Its charge is +1 at the core and +1 in the perfect crystal. Its Fermi level is 12% of the way up the gap. In r²SCAN the clean cell would itself take up charge at that Fermi level, so the neutral line isn't the true reference there. Its record lists other doubts.", "r²SCAN": 0.35, "HSE06": 0.29, "dielectric-dependent r²SCAN hybrid": 0.34}], "agreement": {"margin": 0.03, "all methods": {"on_each_member's_sign": {"agree": 3, "disagree": 0}, "on_each_pair's_order": {"agree": 3, "disagree": 0}}, "HSE06 against r²SCAN": {"on_each_member's_sign": {"agree": 3, "disagree": 0}, "on_each_pair's_order": {"agree": 3, "disagree": 0}, "mean_difference": -0.103, "mean_absolute_difference_as_percent_of_the_mean_size": 7.0, "mean_absolute_difference_in_changes_between_members_as_percent_of_their_mean_size": 5.1}, "dielectric-dependent r²SCAN hybrid against r²SCAN": {"on_each_member's_sign": {"agree": 3, "disagree": 0}, "on_each_pair's_order": {"agree": 3, "disagree": 0}, "mean_difference": -0.00667, "mean_absolute_difference_as_percent_of_the_mean_size": 0.5, "mean_absolute_difference_in_changes_between_members_as_percent_of_their_mean_size": 0.3}}}]}